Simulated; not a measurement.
{"formula": "Ba2BiMgO6", "space_group": "Fm-3m", "property": "relaxed structure and formation energy", "method": {"name": "r²SCAN", "program": "dft", "known_error": "On oxides and halides in our tests, it missed measured formation enthalpies by 0.07 eV per atom and volumes by 1% on average. Its competing phases and elements may have used any of our builds. Put on one zero, their energies agreed within 0.13 meV per atom in nine of ten, but about one magnetic run in fifty ended in another state."}, "notes": ["A learned potential took the relaxation's first steps, and DFT finished it. No distortion of lower symmetry was looked for, except any that an order of spins or orbitals brings, so the crystal may be unstable against one.", "The values with spin–orbit coupling rest on a further run, with no atom moved and the spins started along c. All the others leave it out. In our tests on four compounds of Pb, formation energies lay 0.12 eV per atom below measured enthalpies on average without the coupling, and 0.03 below with it.", "The hull is built from a list of measured and predicted phases of these elements, in the same method. Most of those were relaxed by a learned potential and then loosely by DFT, which in a few left the potential's cell as it was.", "Without spin–orbit coupling, which lowers free atoms of Tl, Pb, Bi and Po, the cohesive energy is too high.", "The states at the Fermi level are averaged over about 0.1 eV.", "The formation energy is relative to bcc Ba, rhombohedral Bi, hcp Mg and O₂ molecules.", "Our list of phases has no other structure of this formula, so none was compared.", "r²SCAN can give a metal moments that are too large, or that the real one lacks, and can choose the wrong order."], "caution": "Some of these results are doubtful; see the notes after them.", "values": {"formation_energy_eV_per_atom": -2.177, "energy_above_hull_meV_per_atom": 69, "cohesive_energy_eV_per_atom": 4.69, "band_gap_eV": 0.0, "states_at_fermi_level_per_eV_per_atom": 0.55, "unenhanced_sommerfeld_coefficient_mJ_per_K2_per_mol_of_atoms": 1.29, "density_g_per_cm3": 6.9, "volume_Å3_per_atom": 14.53, "magnetic_order": "ferromagnetic", "kind_of_order_is_decided_in_this_method": true, "net_moment_μB_per_formula_unit": 1.0, "formation_energy_with_spin_orbit_eV_per_atom": -2.131, "band_gap_with_spin_orbit_eV": 0.0, "states_at_fermi_level_with_spin_orbit_per_eV_per_atom": 0.55, "dimensions_of_bonding": 3, "is_polar": false, "nearest_neighbours_Å": {"Mg–O": 2.08, "Bi–O": 2.09, "Ba–O": 2.95}, "neighbours": {"Ba": "12 O at 2.95 Å [BaO₁₂ cuboctahedron]", "Bi": "6 O at 2.09 Å [BiO₆ octahedron]", "Mg": "6 O at 2.08 Å [MgO₆ octahedron]", "O": "1 Mg at 2.08 Å, 1 Bi at 2.09 Å and 4 Ba at 2.95 Å"}, "shortest_distances_of_other_pairs_Å": {"Ba–Bi": 3.61, "Ba–Mg": 3.61}, "lowest_mixture_of_other_formulas": [{"formula": "Ba3Bi2MgO9", "space_group": "P-3m1", "share_of_atoms": 0.75, "formation_energy_eV_per_atom": -2.181, "structure_is_from": "Alexandria"}, {"formula": "BaO2", "space_group": "I4/mmm", "share_of_atoms": 0.15, "formation_energy_eV_per_atom": -2.087, "structure_is_from": "the Materials Project"}, {"formula": "MgO", "space_group": "Fm-3m", "share_of_atoms": 0.1, "formation_energy_eV_per_atom": -2.973, "structure_is_from": "the Materials Project"}], "energy_above_that_mixture_meV_per_atom": 69}, "structure": {"cell": {"a": 8.344}, "sites": [["Ba", "8c", 0.25, 0.25, 0.25], ["Bi", "4a", 0, 0, 0], ["Mg", "4b", 0.5, 0.5, 0.5], ["O", "24e", 0.2503, 0, 0]], "relaxed_in": "r²SCAN", "before_relaxation": {"source": "a calculated one from the Open Quantum Materials Database", "space_group": "Fm-3m", "cell": {"a": 8.331}, "sites": [["Ba", "8c", 0.25, 0.25, 0.25], ["Bi", "4a", 0, 0, 0], ["Mg", "4b", 0.5, 0.5, 0.5], ["O", "24e", 0.2521, 0, 0]]}}, "notes_on_the_results": {"notes": ["Through its 12 O, Ba shares faces with 6 Ba, 4 Bi and 4 Mg, and corners with 12 Ba. Through its 6 O, Bi shares faces with 8 Ba, and corners with 6 Mg. Through its 6 O, Mg shares faces with 8 Ba, and corners with 6 Bi.", "The crystal's carriers and moments are those of holes in its anions' p bands. A functional without exact exchange spreads such holes too far, and so can a hybrid on the same symmetric structure. A real crystal would probably trap them, on single anions or in bonds between two, and not be a magnetic metal."]}, "run_times": {"relaxation_and_ground_state": ["The learned potential PET-MAD, first guess at the structure, which DFT may not use (10 atoms): 9 s on 4 vCPUs (AMD EPYC).", "r²SCAN single point, 12 runs: from 6 s (10 atoms, 5×5×5 k-mesh, light settings) to 22 s (20 atoms, 64 k-points, spin-polarised, light settings) on 4 vCPUs (AMD EPYC), summing to 2.7 min.", "r²SCAN single point (20 atoms, 64 k-points, spin-polarised, light settings): 13 s on 16 vCPUs (AMD EPYC).", "r²SCAN relaxation (10 atoms, 7×7×7 k-mesh, spin-polarised, 5 steps): 9 s on 16 vCPUs (AMD EPYC).", "r²SCAN single point with band energies (10 atoms, 9×9×9 k-mesh, bands at 68 k-points, spin-polarised): 10 s on 16 vCPUs (AMD EPYC).", "r²SCAN single point with band energies (10 atoms, 9×9×9 k-mesh, bands at 2 k-points, spin-polarised): 17 s on 4 vCPUs (AMD EPYC).", "r²SCAN single point with density of states (10 atoms, 5×5×5 k-mesh, 10×10×10 k-mesh for the density of states, spin-polarised): 17 s on 4 vCPUs (AMD EPYC).", "r²SCAN+SOC single point with density of states (10 atoms, 5×5×5 k-mesh, 10×10×10 k-mesh for the density of states): 25 s on 16 vCPUs (AMD EPYC).", "Together these used 29 vCPU-minutes."]}}